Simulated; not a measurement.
{"formula": "ZnTiN2", "space_group": "Pna2_1", "property": "large polarons", "method": {"name": "r²SCAN, by Fröhlich's model and Feynman's solution of it, from the band masses, the Born charges and the vibrations at Γ", "program": "dft", "known_error": "In our tests on six simple semiconductors and halides, the electrons' coupling lay within 20% of the value that follows from measurements in five (listed by Devreese, arXiv:cond-mat/0004497) and was half of it in CuCl (whose measured phonon we took from memory), and holes, edges of d or f bands and compounds of Pb, Bi or Po weren't tested."}, "notes": ["Masses are in electron masses, at the polar phonons' energy from each band edge, and α is the Fröhlich coupling. The model leaves out short-range forces, which can trap a carrier whatever its α.", "Here k is in the reciprocal vectors of the cell that is given.", "The remaining notes are on the crystal's structure and ground state.", "The gap in r²SCAN is typically 20 to 30% too narrow, by our tests."], "caution": "The crystal's structure or ground state is in some doubt; see the notes after the results.", "structure": {"cell": {"a": 5.653, "b": 6.525, "c": 5.189}, "sites": [["Zn", "4a", 0.0867, 0.124, 0], ["Ti", "4a", 0.0835, 0.6258, 0.0008], ["N", "4a", 0.0709, 0.6147, 0.6301], ["N", "4a", 0.0896, 0.1349, 0.6058]], "relaxed_in": "r²SCAN", "starting_structure": "a calculated one from the Materials Project"}, "values": {"electron_frohlich_coupling": 0.923, "electron_polaron_binding_meV": 81, "electron_polaron_mass_m_e": 1.5, "hole_frohlich_coupling": 1.6, "hole_polaron_binding_meV": 142, "hole_polaron_mass_m_e": null, "mean_longitudinal_polar_phonon_meV": 87}, "ground_state": {"method": "r²SCAN", "program": "dft", "energy_above_hull_meV_per_atom": 0, "magnetic_order": "none"}, "notes_on_the_results": {"notes": ["ε∞ is 7.25 and ε₀ is 14.7, and 1/ε∞ − 1/ε₀, as a mean over directions, is 0.0699. The longitudinal polar modes that screen most lie between 58 and 101 meV.", "Electrons, at a point near k = (0.2, 0, 0): the conductivity mass is 1.2, and α uses ⟨√m⟩² = 1.1. Summed over the polar modes, α is 0.92, and with a mean phonon of 87 meV the length √(ħ/2mω) is 6.4 Å. The polaron is bound by 81.0 meV, and its mass is 1.5.", "Holes, at a point near k = (0.11, 0.5, 0.44): the conductivity mass is 2.3, and α uses ⟨√m⟩² = 3.3. Summed over the polar modes, α is 1.60, and with a mean phonon of 87 meV the length √(ħ/2mω) is 3.7 Å. The polaron is bound by 142 meV, and its mass is 3.3. With the band's anisotropy, the coupling adds to the polaron's mass, to first order, as α = 2.00 would in a round band. By direction and band, the masses run from about 1.3 to 14 or more, so one mass stands for them only roughly. So heavy a carrier, with so short a length, may really be a small polaron, which this model doesn't describe. By another interpolation of the bands, summed over the whole zone with any other valleys, the conductivity mass is about 1.8 instead, so the polaron's mass counts as no value.", "Each band within 0.12 eV of an edge is calculated out to 0.4 Å⁻¹ from it, and interpolated smoothly between the calculated directions. The conductivity mass is from the carriers' mean squared speed in those bands, by Boltzmann's weights. Their kT is set to two fifths of the phonons' energy, so that a parabolic band's current would be carried at that energy.", "For the coupling and the range of masses, a band is taken as a parabola in each direction, which understates α and the polaron's mass where it flattens further out. Where it doesn't reach the phonons' energy, the parabola is fitted where it comes nearest to that, and is rough. In the coupling, a split-off band counts by its Boltzmann factor at 300 K, or is left out if it's over 0.04 eV away and flat in some direction. A polaron's mass is the conductivity mass times the factor that Feynman's whole solution gives for the ellipsoid that best fits its band.", "The remaining notes are on the crystal's structure and ground state.", "Only estimates put some other structures of this formula higher, so one may still be lower. They rest partly on a stored DFT result in the DFT code's r²SCAN, and partly on a structure that a learned potential relaxed, and DFT didn't."]}, "run_times": {"this_property": ["r²SCAN DFPT Γ-point phonons, permittivity and Born charges with their ground state (16 atoms, 48 k-points, further k-points of its own for the field's response): 41 s on 16 vCPUs (AMD EPYC).", "r²SCAN single point with band energies, 2 runs (16 atoms, 48 k-points): 11 s (bands at 98 k-points) and 14 s (bands at 197 k-points) on 16 vCPUs (AMD EPYC).", "r²SCAN single point with band energies (16 atoms, 48 k-points, bands at 1 k-point): 10 s on 4 vCPUs (AMD EPYC).", "Together these used 18 vCPU-minutes."]}}